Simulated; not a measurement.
{"material": "amorphous Sc₀.₆La₀.₄O₁.₅ on GaN", "family": "amorphous insulators on GaN and silicon carbide", "design": {"channel": "GaN", "host": "Sc", "guest": "La", "share": 0.4, "nitrogen": 0}, "what": "one periodic stack of amorphous Sc₀.₆La₀.₄O₁.₅ and GaN(0001), with two interfaces", "formula": "Ga120La17Sc25H18N120O72", "method": "Quenched from the melt with the learned potential PET-MAD, and partly relaxed in r²SCAN with the channel's inner planes held. The barriers use this stack's line-up, HSE06 edges for the channel, and dielectric-dependent PBE0 edges for the vibrating glass. The channel is two mirrored halves, whose backs are capped with hydrogen and face each other across a gap.", "check_against_measurements": {"summary": "Barriers for holes were compared with 18 photoemission values from three groups, mostly of simple oxides on GaN. A change of insulator within one group's values was 0.63 eV off, against 1.03 eV for predicting no change, but among the metal oxides alone it was hardly better than predicting no change. Barriers for electrons failed the same check (1.6 eV off, no better than no change), and oxynitrides, the interface's own dipole and the other properties are unchecked.", "properties": {"barrier for holes": {"bar": "missed, with an error in a change of 0.63 eV, where 0.5 was allowed and predicting no change gives 1.03", "least_change_taken_as_resolved": "0.65 eV"}}, "failed": {"barrier for electrons": "an error in a change of 1.63 eV, against a bar of 0.50 and 1.60 for predicting no change"}}, "known_limit": "Against 12 measured cases on GaN and SiC, ten of this method's conduction edges were within about 0.8 eV, as often high as low. MgO's was about 3 eV too low, and that of an oxide of Al and Ti 1.5 eV too high. So a change in the barrier for electrons between insulators was no better than predicting none.", "caveats": ["By our own rule, a cell is partly crystallised if its cations' strongest Bragg peak is over half a perfect crystal's. Glassy ones have 0.15 to 0.4 of it, and some lie between.", "The hybrid's gaps of these glasses can miss those of real films by about 2 eV either way. Silica's is 9.9 eV against a measured 8.9 (Afanas'ev and Stesmans, 2000), and MgO's barriers on GaN are 2.3 eV for holes and 0.1 for electrons, against a measured 1.2 and 2.8 (Supardan and colleagues, 2019)."], "quench_ps": 13.8, "partly_crystallised": false, "strongest_bragg_peak_of_the_cations": 0.253, "barriers_ev": {"electrons": 1.134, "holes": 1.334}, "r2scan_gap_at_one_k_point_ev": 2.347, "largest_force_left_ev_angstrom": 0.224, "structure_from_learned_potential": {"lattice_angstrom": [[9.567, 5.524, 0.0], [-9.567, 5.524, 0.0], [0.0, 0.0, 46.657]], "sites_fractional": [["Ga", 0.99, 0.49, 0.6009], ["Ga", 0.1651, 0.8307, 0.6018], ["Ga", 0.9879, 0.9829, 0.5997], ["Ga", 0.1697, 0.3415, 0.6024], ["Ga", 0.337, 0.6683, 0.6037], ["Ga", 0.3298, 0.167, 0.6011], ["Ga", 0.5008, 0.4972, 0.6025], ["Ga", 0.6616, 0.8302, 0.5985], ["Ga", 0.5056, 0.0021, 0.6011], ["Ga", 0.6597, 0.3298, 0.6013], ["Ga", 0.83, 0.6572, 0.6023], ["Ga", 0.845, 0.1615, 0.601], ["N", 0.1648, 0.6612, 0.5898], ["N", 0.3342, 0.9995, 0.5885], ["N", 0.1574, 0.1628, 0.5896], ["N", 0.3366, 0.5034, 0.5883], ["N", 0.4951, 0.8323, 0.5871], ["N", 0.495, 0.3304, 0.5868], ["N", 0.6653, 0.6628, 0.5875], ["N", 0.8299, 0.9929, 0.5856], ["N", 0.6744, 0.1669, 0.5887], ["N", 0.827, 0.4933, 0.587], ["N", 0.9981, 0.8233, 0.587], ["N", 0.0033, 0.3327, 0.5868], ["Ga", 0.1669, 0.6658, 0.5467], ["Ga", 0.3335, 0.9999, 0.5461], ["Ga", 0.1653, 0.1667, 0.5464], ["Ga", 0.3341, 0.5009, 0.5463], ["Ga", 0.4985, 0.8328, 0.5454], ["Ga", 0.4996, 0.3335, 0.5455], ["Ga", 0.6666, 0.6654, 0.5458], ["Ga", 0.8331, 0.9996, 0.5446], ["Ga", 0.6682, 0.1671, 0.5462], ["Ga", 0.8325, 0.4994, 0.5456], ["Ga", 0.9996, 0.8314, 0.5454], ["Ga", 0.0008, 0.3334, 0.5455], ["N", 0.0, 0.5, 0.532], ["N", 0.1667, 0.8333, 0.532], ["N", 0.0, 0.0, 0.532], ["N", 0.1667, 0.3333, 0.532], ["N", 0.3333, 0.6667, 0.532], ["N", 0.3333, 0.1667, 0.532], ["N", 0.5, 0.5, 0.532], ["N", 0.6667, 0.8333, 0.532], ["N", 0.5, 0.0, 0.532], ["N", 0.6667, 0.3333, 0.532], ["N", 0.8333, 0.6667, 0.532], ["N", 0.8333, 0.1667, 0.532], ["Ga", 0.0, 0.5, 0.49], ["Ga", 0.1667, 0.8333, 0.49], ["Ga", 0.0, 0.0, 0.49], ["Ga", 0.1667, 0.3333, 0.49], ["Ga", 0.3333, 0.6667, 0.49], ["Ga", 0.3333, 0.1667, 0.49], ["Ga", 0.5, 0.5, 0.49], ["Ga", 0.6667, 0.8333, 0.49], ["Ga", 0.5, 0.0, 0.49], ["Ga", 0.6667, 0.3333, 0.49], ["Ga", 0.8333, 0.6667, 0.49], ["Ga", 0.8333, 0.1667, 0.49], ["N", 0.1667, 0.6667, 0.4763], ["N", 0.3333, 1.0, 0.4763], ["N", 0.1667, 0.1667, 0.4763], ["N", 0.3333, 0.5, 0.4763], ["N", 0.5, 0.8333, 0.4763], ["N", 0.5, 0.3333, 0.4763], ["N", 0.6667, 0.6667, 0.4763], ["N", 0.8333, 1.0, 0.4763], ["N", 0.6667, 0.1667, 0.4763], ["N", 0.8333, 0.5, 0.4763], ["N", 0.0, 0.8333, 0.4763], ["N", 1.0, 0.3333, 0.4763], ["Ga", 0.1667, 0.6667, 0.4344], ["Ga", 0.3333, 1.0, 0.4344], ["Ga", 0.1667, 0.1667, 0.4344], ["Ga", 0.3333, 0.5, 0.4344], ["Ga", 0.5, 0.8333, 0.4344], ["Ga", 0.5, 0.3333, 0.4344], ["Ga", 0.6667, 0.6667, 0.4344], ["Ga", 0.8333, 1.0, 0.4344], ["Ga", 0.6667, 0.1667, 0.4344], ["Ga", 0.8333, 0.5, 0.4344], ["Ga", 0.0, 0.8333, 0.4344], ["Ga", 1.0, 0.3333, 0.4344], ["N", 0.0, 0.5, 0.4206], ["N", 0.1667, 0.8333, 0.4206], ["N", 0.0, 0.0, 0.4206], ["N", 0.1667, 0.3333, 0.4206], ["N", 0.3333, 0.6667, 0.4206], ["N", 0.3333, 0.1667, 0.4206], ["N", 0.5, 0.5, 0.4206], ["N", 0.6667, 0.8333, 0.4206], ["N", 0.5, 0.0, 0.4206], ["N", 0.6667, 0.3333, 0.4206], ["N", 0.8333, 0.6667, 0.4206], ["N", 0.8333, 0.1667, 0.4206], ["Ga", 0.0, 0.5, 0.3787], ["Ga", 0.1667, 0.8333, 0.3787], ["Ga", 0.0, 0.0, 0.3787], ["Ga", 0.1667, 0.3333, 0.3787], ["Ga", 0.3333, 0.6667, 0.3787], ["Ga", 0.3333, 0.1667, 0.3787], ["Ga", 0.5, 0.5, 0.3787], ["Ga", 0.6667, 0.8333, 0.3787], ["Ga", 0.5, 0.0, 0.3787], ["Ga", 0.6667, 0.3333, 0.3787], ["Ga", 0.8333, 0.6667, 0.3787], ["Ga", 0.8333, 0.1667, 0.3787], ["N", 0.1667, 0.6667, 0.365], ["N", 0.3333, 1.0, 0.365], ["N", 0.1667, 0.1667, 0.365], ["N", 0.3333, 0.5, 0.365], ["N", 0.5, 0.8333, 0.365], ["N", 0.5, 0.3333, 0.365], ["N", 0.6667, 0.6667, 0.365], ["N", 0.8333, 1.0, 0.365], ["N", 0.6667, 0.1667, 0.365], ["N", 0.8333, 0.5, 0.365], ["N", 0.0, 0.8333, 0.365], ["N", 1.0, 0.3333, 0.365], ["H", 0.3333, 1.0, 0.3431], ["H", 0.1667, 0.1667, 0.3431], ["H", 0.3333, 0.5, 0.3431], ["H", 0.5, 0.8333, 0.3431], ["H", 0.6667, 0.6667, 0.3431], ["H", 0.6667, 0.1667, 0.3431], ["H", 0.8333, 0.5, 0.3431], ["H", 0.0, 0.8333, 0.3431], ["H", 1.0, 0.3333, 0.3431], ["Ga", 0.9964, 0.4992, 0.0012], ["Ga", 0.1699, 0.8357, 0.0008], ["Ga", 0.0039, 0.0027, 0.9993], ["Ga", 0.1677, 0.3383, 0.998], ["Ga", 0.33, 0.6657, 0.0006], ["Ga", 0.3346, 0.1706, 0.9997], ["Ga", 0.5023, 0.5061, 0.0], ["Ga", 0.6677, 0.8324, 1.0], ["Ga", 0.4982, 0.0015, 0.0012], ["Ga", 0.6652, 0.3366, 0.9983], ["Ga", 0.8354, 0.6676, 0.0001], ["Ga", 0.8343, 0.1688, 0.0072], ["N", 0.1639, 0.6665, 0.0143], ["N", 0.3335, 0.0042, 0.0147], ["N", 0.1676, 0.1714, 0.0128], ["N", 0.3335, 0.5008, 0.0136], ["N", 0.5004, 0.8339, 0.0136], ["N", 0.5002, 0.3366, 0.0135], ["N", 0.6703, 0.6688, 0.0143], ["N", 0.8349, 0.0011, 0.0133], ["N", 0.6673, 0.1704, 0.0135], ["N", 0.8304, 0.5, 0.0141], ["N", 0.0009, 0.8351, 0.0136], ["N", 0.0014, 0.3347, 0.0147], ["Ga", 0.1667, 0.6671, 0.0559], ["Ga", 0.3329, 0.0008, 0.056], ["Ga", 0.1672, 0.1678, 0.055], ["Ga", 0.3335, 0.4998, 0.0554], ["Ga", 0.4999, 0.8329, 0.0555], ["Ga", 0.5, 0.3338, 0.0553], ["Ga", 0.6671, 0.6663, 0.0558], ["Ga", 0.8337, 0.9983, 0.0562], ["Ga", 0.6652, 0.1677, 0.0563], ["Ga", 0.8325, 0.5, 0.0556], ["Ga", 0.0001, 0.8332, 0.0555], ["Ga", 0.0024, 0.3351, 0.0566], ["N", 0.0, 0.5, 0.0694], ["N", 0.1667, 0.8333, 0.0694], ["N", 0.0, 0.0, 0.0694], ["N", 0.1667, 0.3333, 0.0694], ["N", 0.3333, 0.6667, 0.0694], ["N", 0.3333, 0.1667, 0.0694], ["N", 0.5, 0.5, 0.0694], ["N", 0.6667, 0.8333, 0.0694], ["N", 0.5, 0.0, 0.0694], ["N", 0.6667, 0.3333, 0.0694], ["N", 0.8333, 0.6667, 0.0694], ["N", 0.8333, 0.1667, 0.0694], ["Ga", 0.0, 0.5, 0.1113], ["Ga", 0.1667, 0.8333, 0.1113], ["Ga", 0.0, 0.0, 0.1113], ["Ga", 0.1667, 0.3333, 0.1113], ["Ga", 0.3333, 0.6667, 0.1113], ["Ga", 0.3333, 0.1667, 0.1113], ["Ga", 0.5, 0.5, 0.1113], ["Ga", 0.6667, 0.8333, 0.1113], ["Ga", 0.5, 0.0, 0.1113], ["Ga", 0.6667, 0.3333, 0.1113], ["Ga", 0.8333, 0.6667, 0.1113], ["Ga", 0.8333, 0.1667, 0.1113], ["N", 0.1667, 0.6667, 0.1251], ["N", 0.3333, 1.0, 0.1251], ["N", 0.1667, 0.1667, 0.1251], ["N", 0.3333, 0.5, 0.1251], ["N", 0.5, 0.8333, 0.1251], ["N", 0.5, 0.3333, 0.1251], ["N", 0.6667, 0.6667, 0.1251], ["N", 0.8333, 1.0, 0.1251], ["N", 0.6667, 0.1667, 0.1251], ["N", 0.8333, 0.5, 0.1251], ["N", 0.0, 0.8333, 0.1251], ["N", 1.0, 0.3333, 0.1251], ["Ga", 0.1667, 0.6667, 0.167], ["Ga", 0.3333, 1.0, 0.167], ["Ga", 0.1667, 0.1667, 0.167], ["Ga", 0.3333, 0.5, 0.167], ["Ga", 0.5, 0.8333, 0.167], ["Ga", 0.5, 0.3333, 0.167], ["Ga", 0.6667, 0.6667, 0.167], ["Ga", 0.8333, 1.0, 0.167], ["Ga", 0.6667, 0.1667, 0.167], ["Ga", 0.8333, 0.5, 0.167], ["Ga", 0.0, 0.8333, 0.167], ["Ga", 1.0, 0.3333, 0.167], ["N", 0.0, 0.5, 0.1807], ["N", 0.1667, 0.8333, 0.1807], ["N", 0.0, 0.0, 0.1807], ["N", 0.1667, 0.3333, 0.1807], ["N", 0.3333, 0.6667, 0.1807], ["N", 0.3333, 0.1667, 0.1807], ["N", 0.5, 0.5, 0.1807], ["N", 0.6667, 0.8333, 0.1807], ["N", 0.5, 0.0, 0.1807], ["N", 0.6667, 0.3333, 0.1807], ["N", 0.8333, 0.6667, 0.1807], ["N", 0.8333, 0.1667, 0.1807], ["Ga", 0.0, 0.5, 0.2227], ["Ga", 0.1667, 0.8333, 0.2227], ["Ga", 0.0, 0.0, 0.2227], ["Ga", 0.1667, 0.3333, 0.2227], ["Ga", 0.3333, 0.6667, 0.2227], ["Ga", 0.3333, 0.1667, 0.2227], ["Ga", 0.5, 0.5, 0.2227], ["Ga", 0.6667, 0.8333, 0.2227], ["Ga", 0.5, 0.0, 0.2227], ["Ga", 0.6667, 0.3333, 0.2227], ["Ga", 0.8333, 0.6667, 0.2227], ["Ga", 0.8333, 0.1667, 0.2227], ["N", 0.1667, 0.6667, 0.2364], ["N", 0.3333, 1.0, 0.2364], ["N", 0.1667, 0.1667, 0.2364], ["N", 0.3333, 0.5, 0.2364], ["N", 0.5, 0.8333, 0.2364], ["N", 0.5, 0.3333, 0.2364], ["N", 0.6667, 0.6667, 0.2364], ["N", 0.8333, 1.0, 0.2364], ["N", 0.6667, 0.1667, 0.2364], ["N", 0.8333, 0.5, 0.2364], ["N", 0.0, 0.8333, 0.2364], ["N", 1.0, 0.3333, 0.2364], ["H", 0.3333, 1.0, 0.2582], ["H", 0.1667, 0.1667, 0.2582], ["H", 0.3333, 0.5, 0.2582], ["H", 0.5, 0.8333, 0.2582], ["H", 0.6667, 0.6667, 0.2582], ["H", 0.6667, 0.1667, 0.2582], ["H", 0.8333, 0.5, 0.2582], ["H", 0.0, 0.8333, 0.2582], ["H", 1.0, 0.3333, 0.2582], ["O", 0.311, 0.6611, 0.9615], ["O", 0.5141, 0.9882, 0.8161], ["Sc", 0.8351, 0.4912, 0.9356], ["La", 0.0876, 0.1412, 0.6594], ["O", 0.2592, 0.7142, 0.7876], ["O", 0.9752, 0.3883, 0.764], ["Sc", 0.803, 0.2176, 0.7768], ["Sc", 0.2917, 0.3078, 0.8055], ["Sc", 0.6595, 0.8765, 0.829], ["La", 0.7787, 0.2536, 0.6634], ["La", 0.6996, 0.4728, 0.8607], ["O", 0.1732, 0.9768, 0.9094], ["Sc", 0.7856, 0.6867, 0.7798], ["O", 0.6365, 0.9798, 0.8668], ["O", 0.6623, 0.5081, 0.9122], ["O", 0.1824, 0.8543, 0.9613], ["O", 0.1475, 0.352, 0.9595], ["O", 0.3008, 0.4617, 0.7837], ["O", 0.8498, 0.2423, 0.8635], ["O", 0.3501, 0.1825, 0.9595], ["O", 0.7931, 0.3641, 0.9017], ["Sc", 0.1434, 0.5371, 0.9369], ["O", 0.5952, 0.7352, 0.9037], ["O", 0.412, 0.2254, 0.7924], ["La", 0.0755, 0.3226, 0.7284], ["La", 0.3143, 0.9731, 0.7961], ["La", 0.3873, 0.8604, 0.8642], ["O", 0.8132, 0.0978, 0.8138], ["O", 0.0127, 0.0014, 0.96], ["O", 0.0085, 0.9027, 0.7799], ["O", 0.4778, 0.7056, 0.7488], ["O", 0.3144, 0.1606, 0.6406], ["O", 0.1141, 0.4041, 0.9035], ["Sc", 0.9842, 0.4543, 0.8799], ["Sc", 0.3389, 0.0167, 0.9396], ["La", 0.2837, 0.7266, 0.7324], ["O", 0.2299, 0.5307, 0.701], ["O", 0.2917, 0.9405, 0.7472], ["O", 0.8501, 0.672, 0.9593], ["Sc", 0.5056, 0.335, 0.6694], ["Sc", 0.6897, 0.6805, 0.935], ["La", 0.0515, 0.8822, 0.7329], ["O", 0.6701, 0.032, 0.6977], ["O", 0.8097, 0.8645, 0.8517], ["O", 0.8629, 0.094, 0.7539], ["O", 0.974, 0.4761, 0.9626], ["O", 0.461, 0.7107, 0.8346], ["O", 0.4915, 0.4832, 0.642], ["Sc", 0.6787, 0.1587, 0.8357], ["Sc", 0.0014, 0.2138, 0.8442], ["O", 0.9552, 0.9368, 0.6392], ["O", 0.7629, 0.3256, 0.8088], ["Sc", 0.7613, 0.9108, 0.8909], ["O", 0.6868, 0.537, 0.8124], ["O", 0.6446, 0.7733, 0.6926], ["O", 0.2343, 0.9409, 0.8452], ["O", 0.1938, 0.3692, 0.643], ["Sc", 0.6153, 0.3692, 0.7863], ["Sc", 0.0208, 0.8481, 0.9396], ["O", 0.8747, 0.8226, 0.9087], ["La", 0.1188, 0.6273, 0.6671], ["O", 0.6254, 0.3085, 0.64], ["O", 0.6591, 0.3484, 0.9591], ["O", 0.3465, 0.3222, 0.9068], ["Sc", 0.7814, 0.9528, 0.7186], ["Sc", 0.4079, 0.6592, 0.7912], ["La", 0.51, 0.1045, 0.7203], ["O", 0.3737, 0.8709, 0.6909], ["O", 0.6667, 0.254, 0.7564], ["O", 0.4654, 0.0298, 0.905], ["O", 0.1755, 0.8351, 0.6419], ["Sc", 0.5746, 0.6198, 0.7261], ["Sc", 0.7755, 0.7805, 0.657], ["Sc", 0.3579, 0.5148, 0.6658], ["O", 0.3553, 0.6791, 0.645], ["O", 0.1082, 0.4303, 0.8444], ["O", 0.6509, 0.3292, 0.6975], ["La", 0.0827, 0.1874, 0.9246], ["O", 0.5208, 0.5244, 0.9604], ["O", 0.9821, 0.0514, 0.7054], ["O", 0.7201, 0.8246, 0.7935], ["O", 0.927, 0.6234, 0.7719], ["O", 0.5145, 0.0065, 0.6417], ["O", 0.4557, 0.4634, 0.698], ["O", 0.0668, 0.1158, 0.8718], ["O", 0.94, 0.5844, 0.8522], ["La", 0.3315, 0.5077, 0.8762], ["O", 0.0516, 0.6876, 0.7125], ["O", 0.81, 0.6431, 0.6414], ["O", 0.6526, 0.8349, 0.6377], ["O", 0.3687, 0.1347, 0.691], ["O", 0.0232, 0.6017, 0.9129], ["La", 0.8369, 0.4779, 0.7294], ["O", 0.4886, 0.0042, 0.9624], ["Sc", 0.4978, 0.3654, 0.9384], ["La", 0.3332, 0.1645, 0.8727], ["La", 0.0103, 0.8584, 0.8666], ["O", 0.0866, 0.1707, 0.808], ["O", 0.8946, 0.1584, 0.6391], ["La", 0.4923, 0.8287, 0.9355], ["Sc", 0.3407, 0.0016, 0.6581], ["O", 0.9353, 0.36, 0.7033], ["O", 0.6438, 0.5146, 0.7544], ["O", 0.3663, 0.3558, 0.8451], ["O", 0.9584, 0.4618, 0.6398], ["O", 0.6674, 0.818, 0.9611], ["O", 0.7974, 0.0729, 0.9166], ["La", 0.0237, 0.5433, 0.806], ["Sc", 0.9116, 0.0101, 0.7884], ["O", 0.5744, 0.2304, 0.86], ["Sc", 0.6968, 0.1564, 0.8974], ["Sc", 0.5378, 0.8688, 0.668], ["O", 0.7999, 0.7825, 0.7363], ["O", 0.3175, 0.6917, 0.8985]]}, "structure_after_r2scan": {"lattice_angstrom": [[9.567, 5.524, 0.0], [-9.567, 5.524, 0.0], [0.0, 0.0, 46.657]], "sites_fractional": [["Ga", 0.9903, 0.4903, 0.6008], ["Ga", 0.1645, 0.8291, 0.6014], ["Ga", 0.9945, 0.9885, 0.5984], ["Ga", 0.1716, 0.3426, 0.6023], ["Ga", 0.3389, 0.6688, 0.6031], ["Ga", 0.3319, 0.1679, 0.6006], ["Ga", 0.5025, 0.4973, 0.602], ["Ga", 0.6659, 0.8325, 0.5998], ["Ga", 0.5069, 0.0032, 0.6012], ["Ga", 0.6622, 0.331, 0.6013], ["Ga", 0.8314, 0.662, 0.6036], ["Ga", 0.8473, 0.1623, 0.6009], ["N", 0.166, 0.6607, 0.5894], ["N", 0.3349, 0.9991, 0.5884], ["N", 0.162, 0.1669, 0.5887], ["N", 0.3384, 0.5039, 0.588], ["N", 0.499, 0.8339, 0.5875], ["N", 0.4975, 0.331, 0.5866], ["N", 0.6668, 0.6649, 0.5879], ["N", 0.8325, 0.9941, 0.5855], ["N", 0.6764, 0.1677, 0.5887], ["N", 0.8284, 0.4975, 0.5875], ["N", 0.9993, 0.8245, 0.5868], ["N", 0.0049, 0.3338, 0.5867], ["Ga", 0.1669, 0.6655, 0.5466], ["Ga", 0.3336, 0.9998, 0.5462], ["Ga", 0.1661, 0.1676, 0.5461], ["Ga", 0.3343, 0.5008, 0.5462], ["Ga", 0.4994, 0.8331, 0.5457], ["Ga", 0.5, 0.3336, 0.5454], ["Ga", 0.667, 0.666, 0.5462], ["Ga", 0.8328, 0.9995, 0.5447], ["Ga", 0.6685, 0.1672, 0.5463], ["Ga", 0.8324, 0.5003, 0.546], ["Ga", 0.9994, 0.8309, 0.5455], ["Ga", 0.001, 0.3335, 0.5455], ["N", 0.0, 0.5, 0.532], ["N", 0.1667, 0.8333, 0.532], ["N", 0.0, 0.0, 0.532], ["N", 0.1667, 0.3333, 0.532], ["N", 0.3333, 0.6667, 0.532], ["N", 0.3333, 0.1667, 0.532], ["N", 0.5, 0.5, 0.532], ["N", 0.6667, 0.8333, 0.532], ["N", 0.5, 0.0, 0.532], ["N", 0.6667, 0.3333, 0.532], ["N", 0.8333, 0.6667, 0.532], ["N", 0.8333, 0.1667, 0.532], ["Ga", 0.0, 0.5, 0.49], ["Ga", 0.1667, 0.8333, 0.49], ["Ga", 0.0, 0.0, 0.49], ["Ga", 0.1667, 0.3333, 0.49], ["Ga", 0.3333, 0.6667, 0.49], ["Ga", 0.3333, 0.1667, 0.49], ["Ga", 0.5, 0.5, 0.49], ["Ga", 0.6667, 0.8333, 0.49], ["Ga", 0.5, 0.0, 0.49], ["Ga", 0.6667, 0.3333, 0.49], ["Ga", 0.8333, 0.6667, 0.49], ["Ga", 0.8333, 0.1667, 0.49], ["N", 0.1667, 0.6667, 0.4763], ["N", 0.3333, 1.0, 0.4763], ["N", 0.1667, 0.1667, 0.4763], ["N", 0.3333, 0.5, 0.4763], ["N", 0.5, 0.8333, 0.4763], ["N", 0.5, 0.3333, 0.4763], ["N", 0.6667, 0.6667, 0.4763], ["N", 0.8333, 1.0, 0.4763], ["N", 0.6667, 0.1667, 0.4763], ["N", 0.8333, 0.5, 0.4763], ["N", 0.0, 0.8333, 0.4763], ["N", 1.0, 0.3333, 0.4763], ["Ga", 0.1667, 0.6667, 0.4344], ["Ga", 0.3333, 1.0, 0.4344], ["Ga", 0.1667, 0.1667, 0.4344], ["Ga", 0.3333, 0.5, 0.4344], ["Ga", 0.5, 0.8333, 0.4344], ["Ga", 0.5, 0.3333, 0.4344], ["Ga", 0.6667, 0.6667, 0.4344], ["Ga", 0.8333, 1.0, 0.4344], ["Ga", 0.6667, 0.1667, 0.4344], ["Ga", 0.8333, 0.5, 0.4344], ["Ga", 0.0, 0.8333, 0.4344], ["Ga", 1.0, 0.3333, 0.4344], ["N", 0.0, 0.5, 0.4206], ["N", 0.1667, 0.8333, 0.4206], ["N", 0.0, 0.0, 0.4206], ["N", 0.1667, 0.3333, 0.4206], ["N", 0.3333, 0.6667, 0.4206], ["N", 0.3333, 0.1667, 0.4206], ["N", 0.5, 0.5, 0.4206], ["N", 0.6667, 0.8333, 0.4206], ["N", 0.5, 0.0, 0.4206], ["N", 0.6667, 0.3333, 0.4206], ["N", 0.8333, 0.6667, 0.4206], ["N", 0.8333, 0.1667, 0.4206], ["Ga", 0.0, 0.5, 0.3787], ["Ga", 0.1667, 0.8333, 0.3787], ["Ga", 0.0, 0.0, 0.3787], ["Ga", 0.1667, 0.3333, 0.3787], ["Ga", 0.3333, 0.6667, 0.3787], ["Ga", 0.3333, 0.1667, 0.3787], ["Ga", 0.5, 0.5, 0.3787], ["Ga", 0.6667, 0.8333, 0.3787], ["Ga", 0.5, 0.0, 0.3787], ["Ga", 0.6667, 0.3333, 0.3787], ["Ga", 0.8333, 0.6667, 0.3787], ["Ga", 0.8333, 0.1667, 0.3787], ["N", 0.1667, 0.6667, 0.365], ["N", 0.3333, 1.0, 0.365], ["N", 0.1667, 0.1667, 0.365], ["N", 0.3333, 0.5, 0.365], ["N", 0.5, 0.8333, 0.365], ["N", 0.5, 0.3333, 0.365], ["N", 0.6667, 0.6667, 0.365], ["N", 0.8333, 1.0, 0.365], ["N", 0.6667, 0.1667, 0.365], ["N", 0.8333, 0.5, 0.365], ["N", 0.0, 0.8333, 0.365], ["N", 1.0, 0.3333, 0.365], ["H", 0.3333, 1.0, 0.3431], ["H", 0.1667, 0.1667, 0.3431], ["H", 0.3333, 0.5, 0.3431], ["H", 0.5, 0.8333, 0.3431], ["H", 0.6667, 0.6667, 0.3431], ["H", 0.6667, 0.1667, 0.3431], ["H", 0.8333, 0.5, 0.3431], ["H", 0.0, 0.8333, 0.3431], ["H", 1.0, 0.3333, 0.3431], ["Ga", 0.9968, 0.5008, 0.9994], ["Ga", 0.1682, 0.8342, 0.0], ["Ga", 0.0028, 0.0038, 0.9999], ["Ga", 0.1661, 0.3344, 0.9988], ["Ga", 0.327, 0.6642, 0.999], ["Ga", 0.3333, 0.1694, 0.9994], ["Ga", 0.5, 0.5049, 0.9999], ["Ga", 0.665, 0.8319, 0.9998], ["Ga", 0.4959, 0.0001, 0.0005], ["Ga", 0.6633, 0.3363, 0.9989], ["Ga", 0.8331, 0.6672, 0.0], ["Ga", 0.8333, 0.1695, 0.0074], ["N", 0.1631, 0.6663, 0.0138], ["N", 0.3314, 0.0025, 0.0143], ["N", 0.1676, 0.1691, 0.0137], ["N", 0.3318, 0.5011, 0.0133], ["N", 0.4973, 0.8323, 0.0132], ["N", 0.4983, 0.3362, 0.0137], ["N", 0.6682, 0.6684, 0.0142], ["N", 0.8327, 0.0008, 0.0136], ["N", 0.6648, 0.169, 0.0134], ["N", 0.8307, 0.5, 0.0138], ["N", 0.0002, 0.8346, 0.0134], ["N", 0.9999, 0.3366, 0.0143], ["Ga", 0.1665, 0.6669, 0.0554], ["Ga", 0.3323, 0.0004, 0.0556], ["Ga", 0.1675, 0.1673, 0.0552], ["Ga", 0.3334, 0.5004, 0.0551], ["Ga", 0.4991, 0.8325, 0.0551], ["Ga", 0.4994, 0.3338, 0.0553], ["Ga", 0.6669, 0.6662, 0.0556], ["Ga", 0.8333, 0.9981, 0.0562], ["Ga", 0.6645, 0.1673, 0.0561], ["Ga", 0.8331, 0.5002, 0.0553], ["Ga", 0.0002, 0.8331, 0.0553], ["Ga", 0.0024, 0.336, 0.0563], ["N", 0.0, 0.5, 0.0694], ["N", 0.1667, 0.8333, 0.0694], ["N", 0.0, 0.0, 0.0694], ["N", 0.1667, 0.3333, 0.0694], ["N", 0.3333, 0.6667, 0.0694], ["N", 0.3333, 0.1667, 0.0694], ["N", 0.5, 0.5, 0.0694], ["N", 0.6667, 0.8333, 0.0694], ["N", 0.5, 0.0, 0.0694], ["N", 0.6667, 0.3333, 0.0694], ["N", 0.8333, 0.6667, 0.0694], ["N", 0.8333, 0.1667, 0.0694], ["Ga", 0.0, 0.5, 0.1113], ["Ga", 0.1667, 0.8333, 0.1113], ["Ga", 0.0, 0.0, 0.1113], ["Ga", 0.1667, 0.3333, 0.1113], ["Ga", 0.3333, 0.6667, 0.1113], ["Ga", 0.3333, 0.1667, 0.1113], ["Ga", 0.5, 0.5, 0.1113], ["Ga", 0.6667, 0.8333, 0.1113], ["Ga", 0.5, 0.0, 0.1113], ["Ga", 0.6667, 0.3333, 0.1113], ["Ga", 0.8333, 0.6667, 0.1113], ["Ga", 0.8333, 0.1667, 0.1113], ["N", 0.1667, 0.6667, 0.1251], ["N", 0.3333, 1.0, 0.1251], ["N", 0.1667, 0.1667, 0.1251], ["N", 0.3333, 0.5, 0.1251], ["N", 0.5, 0.8333, 0.1251], ["N", 0.5, 0.3333, 0.1251], ["N", 0.6667, 0.6667, 0.1251], ["N", 0.8333, 1.0, 0.1251], ["N", 0.6667, 0.1667, 0.1251], ["N", 0.8333, 0.5, 0.1251], ["N", 0.0, 0.8333, 0.1251], ["N", 1.0, 0.3333, 0.1251], ["Ga", 0.1667, 0.6667, 0.167], ["Ga", 0.3333, 1.0, 0.167], ["Ga", 0.1667, 0.1667, 0.167], ["Ga", 0.3333, 0.5, 0.167], ["Ga", 0.5, 0.8333, 0.167], ["Ga", 0.5, 0.3333, 0.167], ["Ga", 0.6667, 0.6667, 0.167], ["Ga", 0.8333, 1.0, 0.167], ["Ga", 0.6667, 0.1667, 0.167], ["Ga", 0.8333, 0.5, 0.167], ["Ga", 0.0, 0.8333, 0.167], ["Ga", 1.0, 0.3333, 0.167], ["N", 0.0, 0.5, 0.1807], ["N", 0.1667, 0.8333, 0.1807], ["N", 0.0, 0.0, 0.1807], ["N", 0.1667, 0.3333, 0.1807], ["N", 0.3333, 0.6667, 0.1807], ["N", 0.3333, 0.1667, 0.1807], ["N", 0.5, 0.5, 0.1807], ["N", 0.6667, 0.8333, 0.1807], ["N", 0.5, 0.0, 0.1807], ["N", 0.6667, 0.3333, 0.1807], ["N", 0.8333, 0.6667, 0.1807], ["N", 0.8333, 0.1667, 0.1807], ["Ga", 0.0, 0.5, 0.2227], ["Ga", 0.1667, 0.8333, 0.2227], ["Ga", 0.0, 0.0, 0.2227], ["Ga", 0.1667, 0.3333, 0.2227], ["Ga", 0.3333, 0.6667, 0.2227], ["Ga", 0.3333, 0.1667, 0.2227], ["Ga", 0.5, 0.5, 0.2227], ["Ga", 0.6667, 0.8333, 0.2227], ["Ga", 0.5, 0.0, 0.2227], ["Ga", 0.6667, 0.3333, 0.2227], ["Ga", 0.8333, 0.6667, 0.2227], ["Ga", 0.8333, 0.1667, 0.2227], ["N", 0.1667, 0.6667, 0.2364], ["N", 0.3333, 1.0, 0.2364], ["N", 0.1667, 0.1667, 0.2364], ["N", 0.3333, 0.5, 0.2364], ["N", 0.5, 0.8333, 0.2364], ["N", 0.5, 0.3333, 0.2364], ["N", 0.6667, 0.6667, 0.2364], ["N", 0.8333, 1.0, 0.2364], ["N", 0.6667, 0.1667, 0.2364], ["N", 0.8333, 0.5, 0.2364], ["N", 0.0, 0.8333, 0.2364], ["N", 1.0, 0.3333, 0.2364], ["H", 0.3333, 1.0, 0.2582], ["H", 0.1667, 0.1667, 0.2582], ["H", 0.3333, 0.5, 0.2582], ["H", 0.5, 0.8333, 0.2582], ["H", 0.6667, 0.6667, 0.2582], ["H", 0.6667, 0.1667, 0.2582], ["H", 0.8333, 0.5, 0.2582], ["H", 0.0, 0.8333, 0.2582], ["H", 1.0, 0.3333, 0.2582], ["O", 0.3042, 0.6601, 0.96], ["O", 0.4857, 0.9924, 0.8147], ["Sc", 0.8214, 0.4881, 0.9357], ["La", 0.0907, 0.1447, 0.6606], ["O", 0.2327, 0.6953, 0.7872], ["O", 0.9625, 0.385, 0.7641], ["Sc", 0.7968, 0.2015, 0.7746], ["Sc", 0.287, 0.304, 0.8049], ["Sc", 0.6718, 0.8664, 0.8272], ["La", 0.7766, 0.2464, 0.6636], ["La", 0.6364, 0.4457, 0.8597], ["O", 0.162, 0.9703, 0.9093], ["Sc", 0.7522, 0.6567, 0.7778], ["O", 0.6298, 0.9692, 0.8625], ["O", 0.6645, 0.5093, 0.9128], ["O", 0.1753, 0.845, 0.9601], ["O", 0.1358, 0.3207, 0.961], ["O", 0.2659, 0.4341, 0.7792], ["O", 0.8328, 0.2352, 0.8623], ["O", 0.3505, 0.1781, 0.9595], ["O", 0.783, 0.348, 0.9047], ["Sc", 0.1421, 0.5875, 0.9313], ["O", 0.5807, 0.7218, 0.9029], ["O", 0.3931, 0.2117, 0.7909], ["La", 0.0944, 0.3429, 0.7321], ["La", 0.2745, 0.9591, 0.7941], ["La", 0.3823, 0.8512, 0.8598], ["O", 0.8047, 0.0878, 0.8112], ["O", 0.0042, 0.0015, 0.9608], ["O", 0.0609, 0.9518, 0.7733], ["O", 0.4703, 0.6902, 0.752], ["O", 0.316, 0.1596, 0.64], ["O", 0.0895, 0.4187, 0.906], ["Sc", 0.9519, 0.438, 0.8784], ["Sc", 0.3309, 0.0119, 0.9385], ["La", 0.2837, 0.7257, 0.7321], ["O", 0.2411, 0.5332, 0.7013], ["O", 0.2847, 0.9286, 0.7453], ["O", 0.8421, 0.6721, 0.9598], ["Sc", 0.4984, 0.3252, 0.6682], ["Sc", 0.6807, 0.6775, 0.9354], ["La", 0.0327, 0.8566, 0.7299], ["O", 0.6612, 0.0211, 0.6981], ["O", 0.8151, 0.8587, 0.853], ["O", 0.8792, 0.0914, 0.7514], ["O", 0.9808, 0.4957, 0.9604], ["O", 0.4662, 0.71, 0.8297], ["O", 0.4918, 0.4774, 0.6412], ["Sc", 0.6609, 0.1443, 0.8329], ["Sc", 0.9911, 0.2163, 0.8439], ["O", 0.9742, 0.9532, 0.6373], ["O", 0.7504, 0.3094, 0.8059], ["Sc", 0.7454, 0.8955, 0.8895], ["O", 0.658, 0.5087, 0.8102], ["O", 0.6128, 0.7532, 0.6929], ["O", 0.1996, 0.9046, 0.8459], ["O", 0.1964, 0.3704, 0.6427], ["Sc", 0.596, 0.3418, 0.784], ["Sc", 0.0109, 0.85, 0.9404], ["O", 0.8639, 0.8276, 0.9107], ["La", 0.1213, 0.6172, 0.6668], ["O", 0.6287, 0.3082, 0.6397], ["O", 0.6564, 0.3494, 0.96], ["O", 0.373, 0.3245, 0.9032], ["Sc", 0.7608, 0.9279, 0.7186], ["Sc", 0.3744, 0.6347, 0.791], ["La", 0.4961, 0.094, 0.7192], ["O", 0.3652, 0.8649, 0.6895], ["O", 0.6592, 0.2358, 0.7543], ["O", 0.454, 0.012, 0.9041], ["O", 0.1722, 0.8257, 0.6413], ["Sc", 0.5562, 0.6008, 0.7253], ["Sc", 0.8008, 0.8104, 0.6601], ["Sc", 0.3661, 0.5159, 0.6653], ["O", 0.3599, 0.6787, 0.6441], ["O", 0.0916, 0.4297, 0.8444], ["O", 0.644, 0.3186, 0.6965], ["La", 0.0268, 0.1804, 0.9266], ["O", 0.514, 0.5196, 0.9604], ["O", 0.9264, 0.961, 0.6954], ["O", 0.7602, 0.8293, 0.794], ["O", 0.9164, 0.6328, 0.7705], ["O", 0.5111, 0.0058, 0.6416], ["O", 0.4439, 0.4439, 0.697], ["O", 0.095, 0.1882, 0.8757], ["O", 0.9, 0.5586, 0.8515], ["La", 0.2953, 0.4757, 0.8786], ["O", 0.0484, 0.6679, 0.7123], ["O", 0.8187, 0.6646, 0.6428], ["O", 0.6673, 0.8477, 0.639], ["O", 0.3523, 0.1251, 0.6905], ["O", 0.0004, 0.6292, 0.9089], ["La", 0.827, 0.4609, 0.7281], ["O", 0.4812, 0.0013, 0.962], ["Sc", 0.4942, 0.3611, 0.9383], ["La", 0.2871, 0.1418, 0.8717], ["La", 0.984, 0.7849, 0.8718], ["O", 0.0889, 0.1624, 0.8128], ["O", 0.8977, 0.1605, 0.6389], ["La", 0.4896, 0.8312, 0.9341], ["Sc", 0.3329, 0.993, 0.6577], ["O", 0.9403, 0.3546, 0.703], ["O", 0.6215, 0.4854, 0.7525], ["O", 0.3736, 0.3655, 0.8437], ["O", 0.9557, 0.4586, 0.6395], ["O", 0.6612, 0.818, 0.961], ["O", 0.7688, 0.0564, 0.9148], ["La", 0.9939, 0.5322, 0.805], ["Sc", 0.9328, 0.015, 0.7871], ["O", 0.5604, 0.2141, 0.8602], ["Sc", 0.6733, 0.147, 0.8947], ["Sc", 0.5329, 0.8631, 0.6676], ["O", 0.7729, 0.7555, 0.7365], ["O", 0.2997, 0.6875, 0.898]]}, "definitions": "The barrier for holes is the channel's valence edge less the insulator's, and that for electrons is the insulator's conduction edge less the channel's. By our own rule, the glass's valence edge passes over one filled level for every 20 anions, which in oxides usually puts it 0.2 to 0.7 eV under the highest, and with nitrogen can put it further. Its conduction edge passes over up to as many empty levels that are spread over fewer than ten atoms.", "run_times": ["r²SCAN and HSE06 on the channel's crystal (4 atoms): 11 s on 16 vCPUs (Intel Xeon).", "melt, quench and vibrations of the glass with PET-MAD, 6 runs (100 atoms): 1,692 to 2,012 s each on 4 vCPUs (AMD EPYC).", "r²SCAN relaxation of the glass in the DFT code, 6 runs (100 atoms): 200 to 399 s each on 16 vCPUs (AMD EPYC, Intel Xeon).", "levels of the glass in the DFT code, once with HSE06 and twice with dielectric-dependent PBE0, 6 runs (100 atoms): 235 to 506 s each on 16 vCPUs (AMD EPYC, Intel Xeon).", "melt and quench of the insulator on the channel with PET-MAD, 10 runs (282 atoms): 1,252 to 2,584 s each on 16 vCPUs (AMD EPYC).", "r²SCAN relaxation of the stack in the DFT code, 10 runs (372 atoms): 445 to 986 s each on 16 vCPUs (Intel Xeon)."]}